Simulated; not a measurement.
{"formula": "MnZn5", "space_group": "Cmmm", "property": "magnetic ground state among collinear orders", "method": {"name": "r²SCAN", "program": "dft", "known_error": "On metals of V to Ni other than oxides and halides in our tests, it told rightly whether a magnet has a net moment or is an antiferromagnet in 82 of 96, made strong magnets' net moments 14% too large on average, and gave moments to 13 of 22 that have no magnetic order. Its competing phases and elements may have used one too. Put on one zero, their energies agreed within 0.13 meV per atom in nine of ten, but about one magnetic run in fifty ended in another state."}, "notes": ["The moments are spins alone, and a site's is that within a sphere whose radius is about 0.4 of its atom's shortest bond.", "r²SCAN can give a metal moments that are too large, or that the real one lacks, and can choose the wrong order."], "caution": "Some of these results are doubtful; see the notes after them.", "structure": {"cell": {"a": 3.804, "b": 11.488, "c": 3.83}, "sites": [["Mn", "2a", 0, 0, 0], ["Zn", "2c", 0.5, 0, 0.5], ["Zn", "4i", 0, 0.3305, 0], ["Zn", "4j", 0, 0.1644, 0.5]], "relaxed_in": "r²SCAN", "starting_structure": "a calculated one from the Alexandria database"}, "values": {"magnetic_order": "antiferromagnetic", "kind_of_order_is_decided_in_this_method": true, "net_moment_μB_per_formula_unit": 0.0, "site_moments_μB": {"Mn": [3.57, -3.57]}, "list_of_orders": [{"order": "spins opposed in none of the Mn–Mn pairs at 3.83 Å, none at 3.84 Å and all at 5.98 Å", "energy_meV_per_magnetic_atom": -12.3}, {"order": "the ground state's order (spins opposed in none of the Mn–Mn pairs at 3.83 Å, all at 3.84 Å and none at 5.98 Å)", "energy_meV_per_magnetic_atom": -6.3}, {"order": "parallel spins", "energy_meV_per_magnetic_atom": 0}, {"order": "spins opposed in none of the Mn–Mn pairs at 3.83 Å, none at 3.84 Å and half at 5.98 Å", "energy_meV_per_magnetic_atom": 13.1}, {"order": "spins opposed in all of the Mn–Mn pairs at 3.83 Å, none at 3.84 Å and half at 5.98 Å", "energy_meV_per_magnetic_atom": 25}]}, "ground_state": {"method": "r²SCAN", "program": "dft", "energy_above_hull_meV_per_atom": 8}, "notes_on_the_results": {"notes": ["By their coarse meshes of k-points, the list's energies can be several meV off.", "Spins are parallel out to 3.80 Å, and opposed in all of the Mn–Mn pairs at 3.83 Å and in all at 5.40 Å. The spins form alternating (001) layers, 3.8 Å apart.", "This is the lowest state found from seven collinear starts. The list's distances and energies, per Mn, are from rougher runs with fewer k-points, on the structure relaxed from parallel spins. With the two compared states relaxed and with the full k-points, this state lies 17.3 meV per Mn below parallel spins. The order that is lowest in the list ends 10.5 meV per Mn above this one. The list leaves out further states, from +62 up.", "By our own fit to the orders' energies, the couplings compete. So a non-collinear order, which this search leaves out, may be lower.", "This order ends lower than in the list, after a relaxation that strains the crystal by up to 1.3%."]}}